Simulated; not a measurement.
{"formula": "ZnWO4", "space_group": "P2/c", "property": "the optical frequencies, with the atoms that move in each", "method": {"name": "lattice dynamics at Γ, starting from the crystal as relaxed in vdW-DF-cx", "program": "VASP 6.6.1", "run_in": "vdW-DF-cx", "as_run": ["VASP calculated the vibrations at Γ from displacements in vdW-DF-cx, for the relaxed crystal."], "in_general": "The harmonic frequencies at the zone centre of the primitive cell are calculated in the ground state's own method and magnetic order, for a metal or an insulator. They leave out the longitudinal shift, anharmonicity and the rest of the zone, so they can't show that a crystal is stable. Against 15 or more crystals' measurements, r²SCAN's and HSE06's highest frequency was typically 2 or 3% off, more if soft. Our DFT code gives the force constants, or VASP the forces on displaced atoms, from which our own scripts take them. The scripts impose the crystal's symmetry and the acoustic sum rule, and find the modes."}, "notes": ["VASP calculated the vibrations at Γ from displacements in vdW-DF-cx, for the relaxed crystal."], "values": {"lowest_optical_vibration_at_Γ_in_cm⁻¹": 89, "highest_vibration_at_Γ_without_the_longitudinal_shift_in_cm⁻¹": 881}, "structure": {"cell": {"a": 4.672, "b": 5.724, "c": 4.921, "beta": 90.56}, "sites": [["Zn", "2e", 0, 0.1784, 0.25], ["W", "2f", 0.5, 0.6814, 0.25], ["O", "4g", 0.243, 0.123, 0.5968], ["O", "4g", 0.2822, 0.3948, 0.0649]], "relaxed_in": "vdW-DF-cx", "starting_structure": "a measured one from the Crystallography Open Database"}, "notes_on_the_results": {"notes": ["Optical vibrations at Γ in cm⁻¹, each with the element that has the largest share of its kinetic energy: 89 (77% W), 119 (56% Zn), 137 (50% Zn), 142 (76% Zn), 158 (79% Zn), 164 (70% Zn), 174 (74% Zn), 186 (74% O), 194 (50% W), 234 (85% O), 256 (86% O), 270 (40% W), 270 (98% O), 271 (61% O), 307 (98% O), 310 (94% O), 329 (90% O), 332 (98% O), 355 (92% O), 394 (98% O), 421 (99% O), 453 (98% O), 500 (98% O), 505 (96% O), 534 (100% O), 541 (89% O), 649 (96% O), 656 (97% O), 696 (97% O), 746 (89% O), 775 (92% O), 840 (99% O), 881 (97% O). In a polar crystal these are the transverse frequencies.", "Each element's frequency in cm⁻¹, if one of its atoms moved in every primitive cell, all in step, with the other atoms held, as a root mean square over sites and directions: Zn 170, W 248 and O 506. The root mean square of all the frequencies at Γ, with the three acoustic ones as zero, is 431 cm⁻¹."]}, "run_times": {"this_calculation": ["VASP, vdW-DF-cx forces in one displaced cell for Γ phonons, 18 runs (12 atoms, 108 k-points): 2.7 to 4.7 min each on 16 vCPUs, summing to 64 min."]}}